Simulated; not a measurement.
{"formula": "K2ZrI2Br4", "space_group": "C2/m", "property": "electric field gradients and quadrupole couplings", "method": {"name": "r²SCAN+rVV10", "program": "dft", "known_error": "In our tests on 74 crystals, 83 quadrupole couplings of various elements lay typically 10% from the measured ones, and within 25% four times in five, though small ones can be far off."}, "notes": ["The gradients are for atoms at rest. Vzz is the tensor's principal value of largest size. A coupling is the size of eQVzz/h, for the isotope's tabulated quadrupole moment Q (Stone, IAEA, INDC(NDS)-0833, 2021).", "Spin–orbit coupling is left out, which can move the gradients at and beside I. In our tests it moved some heavy elements' by next to nothing, and Bi's in Bi₂Se₃ by over half.", "The remaining notes are on the crystal's structure and ground state.", "The gap of a halide in r²SCAN+rVV10 is typically 25 to 35% too narrow, by our tests.", "With spin–orbit coupling a gap in r²SCAN+rVV10 is usually too narrow, so it needn't be nearer the real one than the gap without."], "caution": "Some of these results are doubtful; see the notes after them.", "structure": {"cell": {"a": 13.412, "b": 7.484, "c": 7.636, "beta": 124.11}, "sites": [["K", "4i", 0.2482, 0, 0.7902], ["Zr", "2a", 0, 0, 0], ["I", "4i", 0.2521, 0, 0.3344], ["Br", "8j", 0.0396, 0.2465, 0.801]], "relaxed_in": "r²SCAN+rVV10", "starting_structure": "a calculated one from the Alexandria database"}, "values": {"sites": {"K": {"Vzz_1e21_V_per_m2": -0.197, "asymmetry": 0.93, "isotope": "39K", "quadrupole_coupling_size_MHz": 0.287, "highest_NQR_line_MHz": 0.163}, "Zr": {"Vzz_1e21_V_per_m2": 3.72, "asymmetry": 0.17, "isotope": "91Zr", "quadrupole_coupling_size_MHz": 15.8, "highest_NQR_line_MHz": 4.72}, "I": {"Vzz_1e21_V_per_m2": 19.3, "asymmetry": 0.07, "isotope": "127I", "quadrupole_coupling_size_MHz": 321, "highest_NQR_line_MHz": 96.3}, "Br": {"Vzz_1e21_V_per_m2": 10.9, "asymmetry": 0.09, "Vzz_axis": "towards a neighbouring Zr", "isotope": "79Br", "quadrupole_coupling_size_MHz": 81.1, "highest_NQR_line_MHz": 40.6}}}, "ground_state": {"method": "r²SCAN+rVV10", "program": "dft", "energy_above_hull_meV_per_atom": 13, "magnetic_order": "none"}, "notes_on_the_results": {"notes": ["Among the atoms of Br, Vzz lies along 2 different directions.", "By Löwdin's projections, Br's p orbital along the axis of Vzz holds 1.74 electrons, and the two across it 1.87 each on average. These counts move charge from anions to cations, so they compare only between sites with like neighbours, and to about 0.03 electron. In our tests an imbalance of under 0.2 electron followed the gradient poorly.", "Where the asymmetry is near 1, Vzz's sign and axis say little."]}, "run_times": {"this_property": ["r²SCAN+rVV10 single point with electric field gradients (9 atoms, 5×5×5 k-mesh): 38 s on 4 vCPUs (Intel Xeon).", "r²SCAN+rVV10 single point (9 atoms, 5×5×5 k-mesh): 55 s on 4 vCPUs (Intel Xeon).", "Together these used 6.2 vCPU-minutes."]}}